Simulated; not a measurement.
{"formula": "Ra2B5O9I", "space_group": "Pnn2", "property": "point defect", "of": {"defect": "F on O's site", "site": ["O", "4c", 0.062, 0.2763, 0.418]}, "method": {"name": "HSE06 supercell at one k-point, with the atoms held where r²SCAN left them after a search in PBEsol, and corrected for its size", "program": "VASP 6.6.1, with our DFT code for the band gap and the permittivities, and pydefect 0.10.1 for the correction", "known_error": "Twenty donors' levels were 0.13 eV from measured ones on average, but the eight deeper than 0.1 eV were 0.3 off and the worst 1.2."}, "notes": ["Only the nearest neighbours are listed, so longer bonds may be left out.", "The remaining notes are on the crystal's structure and ground state.", "Nearly all the compounds of Ra from which the hull is built are copies of like elements' compounds, so a missing competing phase is likelier than usual.", "The gap in r²SCAN is typically 20 to 30% too narrow, by our tests.", "With spin–orbit coupling a gap in r²SCAN is usually too narrow, so it needn't be nearer the real one than the gap without."], "caution": "Some of these results are doubtful; see the notes after them.", "values": {"host_band_gap_eV": 5.35, "stable_charges": [1, 0, -1], "transition_levels": [{"charges": "+1/0", "above_valence_band_eV": 4.7, "below_conduction_band_eV": 0.65}, {"charges": "0/-1", "above_valence_band_eV": 5.16, "below_conduction_band_eV": 0.19}]}, "structure": {"cell": {"a": 12.027, "b": 11.881, "c": 6.745}, "sites": [["Ra", "4c", 0.0218, 0.2125, 0], ["Ra", "4c", 0.2235, 0.5451, 0.1549], ["B", "4c", 0.0477, 0.7324, 0.4697], ["B", "4c", 0.1763, 0.2963, 0.5], ["B", "4c", 0.216, 0.7156, 0.6782], ["B", "4c", 0.232, 0.8121, 0.3431], ["B", "4c", 0.2571, 0.9851, 0.1334], ["O", "4c", 0.062, 0.2763, 0.418], ["O", "4c", 0.0923, 0.7193, 0.654], ["O", "4c", 0.1212, 0.7542, 0.3134], ["O", "4c", 0.1851, 0.2625, 0.7092], ["O", "4c", 0.1997, 0.4193, 0.4837], ["O", "4c", 0.2168, 0.9342, 0.3009], ["O", "4c", 0.2417, 0.7301, 0.8853], ["O", "4c", 0.2432, 0.0989, 0.0977], ["O", "4c", 0.2326, 0.3, 0.0496], ["I", "2a", 0, 0, 0.6393], ["I", "2b", 0, 0.5, -0.1325]], "relaxed_in": "r²SCAN", "starting_structure": "a guess, made by putting other elements into a known structure and scaling its cell"}, "ground_state": {"method": "r²SCAN", "program": "our DFT code", "energy_above_hull_meV_per_atom": 8, "magnetic_order": "none"}, "notes_on_the_results": {"notes": ["Charges from +1 to −1 were calculated, in a supercell of 136 atoms whose images lie 13.5 Å apart. There, at one mean-value k-point, away from Γ, VASP relaxed 13 defect structures with PBEsol, and then, with r²SCAN, the best at each charge that the defect held. A relaxation stops, often at its first step in the second functional, once it is predicted to gain under 4 meV more in the first or 8 meV in the second, and that gain is counted. One that runs out of steps may have up to 50 meV left. The size correction (after Kumagai and Oba) uses a static permittivity of 6.8 to 7.4 by axis. Of three sites it is on the one that is lowest at a charge of +1, by 0.05 and 0.07 eV in PBEsol. Its other charges were started only there, and on another site its levels may differ. Of the nine sites that O has, only three were calculated.", "VASP then ran HSE06 on four of the defect's structures and on the perfect cell, with the atoms held. Those are the states that were stable in r²SCAN or might become so, and the hybrid hasn't tested any other charge. The valence-band top is the perfect cell's highest level, moved by r²SCAN's step from its k-point to the true top, and the gap of 5.3 eV is HSE06's by our DFT code. These values leave out spin–orbit coupling, which narrows the ground state's gap by 0.15 eV.", "As the Fermi level rises through the gap, the defect's charge goes from +1 to 0, then −1. (+1/0) lies 4.70 eV above the valence-band top and 0.65 eV below the conduction-band bottom. (0/−1) lies 5.16 eV above the valence-band top and 0.19 eV below the conduction-band bottom.", "Counting from the valence-band top, the study from r²SCAN's energies, in the same gap, has (+1/0) at 4.43 eV; (0/−1) unsettled at 5.33 eV. That study's energy at a charge of 0 isn't plain r²SCAN's, whose self-interaction tends to spread a carrier. The trapped electron's energy is taken from its orbital, as calculated in the same structure without that carrier. Not all of that study's levels are settled.", "At a charge of +1, it has 1 B at 1.38 Å, where O had 2 B at 1.37 to 1.50 Å (of which 1 B is now 2.44 Å away), and lies 0.6 Å off the site. At a charge of 0, with one unpaired electron and 55% of the atoms' spin on two Ra, it has 1 B at 1.38 Å, where O had 2 B at 1.37 to 1.50 Å (of which 1 B is now 2.51 Å away), and lies 0.6 Å off the site, and one I atom has moved 1.4 Å off its site. At a charge of −1, it has 1 B at 1.44 Å, where O had 2 B at 1.37 to 1.50 Å (of which 1 B is now 2.41 Å away), and lies 0.7 Å off the site, and one B atom has moved 0.8 Å off its site.", "With self-interaction taken out, the study in r²SCAN traps an electron 0.91 eV from the conduction-band bottom, at a charge of 0. Methods can differ by half an eV or more on such a carrier, even on one structure.", "In the study in r²SCAN, the last electron at a charge of −1 is bound hardly more deeply, if at all, than one that traps itself in the perfect crystal, which gains 0.52 eV with its self-interaction avoided. So it may belong or pass to the host, and that charge may not be stable. HSE06 often makes so wide a gap too narrow, by a few tenths of an eV or, in the widest, by over 2 eV, so levels may lie further from one edge or both than is given, and one just inside the true gap may be missed.", "The remaining notes are on the crystal's structure and ground state.", "The crystal's relaxation moved far from the starting structure.", "The ground state's band edges weren't searched for again with spin–orbit coupling, so its gap with that may be too wide."]}, "run_times": {"this_property": ["Our DFT code, r²SCAN single point (68 atoms, 12 k-points): 42 s on 16 vCPUs (Intel Xeon).", "Our DFT code, HSE06 single point with band energies (68 atoms, 4 k-points, bands at 1 k-point): 6.4 min on 32 vCPUs (Intel Xeon).", "Our DFT code, r²SCAN single point with band energies (68 atoms, 45 k-points, bands at 4 k-points): 2.2 min on 16 vCPUs (Intel Xeon).", "Our DFT code, r²SCAN DFPT Γ-point phonons, permittivity and Born charges with their ground state (68 atoms, 12 k-points, 96-point k-mesh for the field's response in a reduced basis): 90 min on 32 vCPUs (Intel Xeon).", "pydefect, finite-size charge corrections, 17 runs: 1 to 4 s each on 4 vCPUs, summing to 40 s.", "Its runs, timed or not, include those on the perfect crystal, and the semilocal search for the defect's structures."]}}